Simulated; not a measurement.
{"case": "In in place of Si at the interface of Ag(111) on Si(111)", "method": "The results below are calculated by density functional theory, and not measured. Each follows the name of its functional. The learned potential PET-MAD relaxed 197 starting structures. From its lowest and displacements of the best, r²SCAN in our DFT code (PAW, 500 eV, Gaussian smearing of 0.1 eV) relaxed 29 to 0.02 eV/Å on a shifted 3×3 k-mesh, and gave the listed sites' values on 6×6. The slab has a dipole correction. Its two ends are held, at the distance that PET-MAD's relaxation or else the clean cell gave, unless r²SCAN's stress across it was over 0.3 GPa and so reset that. HSE06, also in our DFT code, ran on the whole cell at r²SCAN's structures. Its value is its difference from r²SCAN on 4×4, added to r²SCAN's. Taking that on 3×3 instead moves the energies and shifts that are given by up to 0.03 eV. For 4 of HSE06's sites our DFT code warned that a state with a gap or unpaired electrons might lie lower, which wasn't pursued. Band edges are the bulk crystal's in the same functional, placed in the cell by the potential at its atoms. For the lower density, only each region's lowest site, and any undistorted rival of a distorted one, were relaxed again by r²SCAN in a wider cell, with spin where they had it and values on 3×3. The meshes leave a change of under about 0.03 eV between the densities unresolved. A site has spin only where a moment is given. Nothing has spin–orbit coupling.", "check_against_measurements": "This method failed its check against measurements: r²SCAN missed 14 segregation and partition energies at silicides and germanides by 0.46 eV (root mean square), against 0.28 eV for guessing zero, though nearly all of those rest on one study each and about half weren't at equilibrium. Its shifts at the lowest site missed 22 measured changes in the effective barrier, mostly at unknown densities of dopant, by 0.26 eV, against 0.29 eV for guessing no change, and had the right sign for only 11 of the 15 that were 0.1 eV or more. No measurement tested the segregation energy from the semiconductor's interior, which site is lowest, the barriers themselves, or any value in HSE06 or at the lower density.", "numerical_checks": "In 24 cases at contacts, r²SCAN single points in VASP came within 0.08 eV of our DFT code's for one segregation energy each and any shift, and a finer k-mesh moved those by up to 0.04 eV. A longer search found no lower site for that energy but for a form of Se in Si that only a dense sheet can take. A slab thinner by a fifth moved four dopants' energies at one contact by up to 0.07 eV from the semiconductor's interior and 0.13 eV from the metal's.", "limits": "This is one ordered interface at 0 K, with one dopant atom in each cell. It has no steps, dislocations, vacancies, clusters or second phases, which can dominate a real sample, and nothing tests whether so much of the dopant would dissolve.", "interface": "Calculated figures here are r²SCAN's, unless another method is named. Ag (fcc, space group Fm-3m, with a = 4.11 Å before straining) is laid with its (111) face on Si(111), and its [−1 1 0] direction along the semiconductor's [2 1 −3]. The semiconductor has r²SCAN's own lattice, and the contact is strained to fit it, by +0.2% both along that direction and across it. This orientation was picked because it fits a small cell, and needn't be the one in which a real film grows. The Si ends in a plane of 4 Si. The next plane has 7 Ag, and the one over it 7 Ag. The bonds from the semiconductor to the contact, up to 1.2 times the sum of the covalent radii, are 7 Si–Ag of 2.46 to 2.68 Å. The slab has 29 Å of the semiconductor under 14 Å of the contact. The contact's far face is held on the strained crystal's sites, and is bare. Hydrogen closes every bond of the semiconductor's far face. In r²SCAN the Fermi level lies in or close to the valence band, so carriers bend the bands, by 0.04 eV between a depth of 8 Å and where the barrier is read. The learned potential PET-MAD searched over where the contact begins and how the two lie, with single atoms of Ag added or removed, and r²SCAN relaxed 4 of its lowest structures. The lowest of those was taken. Short anneals with that potential then found no lower arrangement of the same atoms. The search may have missed a lower structure, and kept only abrupt ones, so any mixing or further reaction of the two crystals is left out. The structure wasn't compared with a measured one.", "definitions": "The segregation energy is that of the cell with In on the lowest site found at the interface, less that with it on the lowest found in one side's interior, both in place of Si. It is negative where the dopant prefers the interface, which reaches from about 4.5 Å under the boundary to 4.7 Å over it. The boundary is the height at which Si, below, meets Ag. The energies in sites count from that lowest site at the interface. Every cell is neutral and has one dopant, so in an interior too the dopants form a sheet. Its carriers can pass to the other side, 1 to 2 nm away, so that reference isn't a bulk crystal's at a set Fermi level. The shift is the doped cell's barrier for electrons less the clean cell's, from the electrostatic potential at the deep atoms of each side, so that it includes any band bending in the first 1 to 2 nm. The barrier for holes changes by as much the other way. A barrier lies between the Fermi level and a band edge of bulk Si, and is negative where the Fermi level is in that band. In was also tried in place of Ag or as an interstitial, with DFT only where the potential put that near the lowest. Sites that replace different atoms are compared at the chemical potentials that the crystals Si and Ag set.", "warnings": ["Some of these results are doubtful; see the notes after them."], "dopant_density_in_1e14_per_cm2": 1.95, "segregation_energy_eV": {"from the interior of Si": {"r2SCAN": -0.61, "HSE06": -0.69}}, "electron_barrier_shift_eV": {"r2SCAN": -0.05, "HSE06": -0.04}, "lowest_site_at_the_interface": {"relaxed_in": "r2SCAN", "place": "the first atomic layer of Si", "sort": "in place of Si", "height_over_the_boundary_A": -1.1, "neighbours": "3 Si at 2.51 to 2.55 Å and 3 Ag at 2.80 to 3.29 Å", "replaces_atom": 80}, "barriers_eV": {"r2SCAN": {"clean": {"for electrons": 0.64, "for holes": 0.14}, "doped": {"for electrons": 0.59, "for holes": 0.19}}, "HSE06": {"clean": {"for electrons": 0.91, "for holes": 0.24}, "doped": {"for electrons": 0.87, "for holes": 0.28}}}, "at_a_lower_density_in_r2SCAN": {"dopant_density_in_1e14_per_cm2": 0.65, "segregation_energy_eV": {"from the interior of Si": -0.82}, "electron_barrier_shift_eV": -0.01, "neighbours_at_the_interface": "3 Si at 2.54 Å and 3 Ag at 2.82 to 3.35 Å"}, "over_all_sorts_of_site_in_r2SCAN": {"lowest_sort": {"at the interface": "in place of Ag", "inside Si": "in place of Si", "inside Ag": "in place of Ag"}, "segregation_energy_eV": {"from the interior of Si": -1.77, "from the interior of Ag": -0.13}, "electron_barrier_shift_eV": 0.05}, "sites": [{"relaxed_in": "r2SCAN", "place": "the interior of Si", "sort": "in place of Si", "height_over_the_boundary_A": -14.6, "neighbours": "4 Si at 2.51 to 2.53 Å", "replaces_atom": 36, "counts_as_the_interface": false, "energy_eV": {"r2SCAN": 0.61, "HSE06": 0.69}, "raises_the_upper_ends_levels_against_the_lowers_by_eV": {"r2SCAN": -0.13}}, {"relaxed_in": "r2SCAN", "place": "the sixth atomic layer of Si", "sort": "in place of Si", "height_over_the_boundary_A": -8.3, "neighbours": "4 Si at 2.52 to 2.54 Å", "replaces_atom": 40, "counts_as_the_interface": false, "energy_eV": {"r2SCAN": 0.58}}, {"relaxed_in": "r2SCAN", "place": "the third atomic layer of Si", "sort": "in place of Si", "height_over_the_boundary_A": -4.2, "neighbours": "4 Si at 2.50 to 2.60 Å", "replaces_atom": 70, "counts_as_the_interface": true, "energy_eV": {"r2SCAN": 0.41, "HSE06": 0.43}, "electron_barrier_shift_eV": {"r2SCAN": -0.11, "HSE06": -0.09}}, {"relaxed_in": "r2SCAN", "place": "the second atomic layer of Si", "sort": "in place of Si", "height_over_the_boundary_A": -1.9, "neighbours": "4 Si at 2.52 to 2.59 Å", "replaces_atom": 71, "counts_as_the_interface": true, "energy_eV": {"r2SCAN": 0.28}, "electron_barrier_shift_eV": {"r2SCAN": -0.07}}, {"relaxed_in": "r2SCAN", "place": "the second atomic layer of Si", "sort": "in place of Si", "height_over_the_boundary_A": -1.7, "neighbours": "4 Si at 2.59 to 2.65 Å and 3 Ag at 3.28 to 3.52 Å", "replaces_atom": 79, "counts_as_the_interface": true, "energy_eV": {"r2SCAN": 0.2}, "electron_barrier_shift_eV": {"r2SCAN": -0.08}}, {"relaxed_in": "r2SCAN", "place": "the first atomic layer of Si", "sort": "in place of Si", "height_over_the_boundary_A": -1.2, "neighbours": "3 Si at 2.50 to 2.55 Å and 1 Ag at 2.68 Å", "replaces_atom": 76, "counts_as_the_interface": true, "energy_eV": {"r2SCAN": 0.11, "HSE06": 0.05}, "electron_barrier_shift_eV": {"r2SCAN": -0.08, "HSE06": -0.09}}, {"relaxed_in": "r2SCAN", "place": "the first atomic layer of Si", "sort": "in place of Si", "height_over_the_boundary_A": -1.1, "neighbours": "3 Si at 2.51 to 2.55 Å and 3 Ag at 2.80 to 3.29 Å", "replaces_atom": 80, "counts_as_the_interface": true, "energy_eV": {"r2SCAN": 0.0, "HSE06": 0.0}, "electron_barrier_shift_eV": {"r2SCAN": -0.05, "HSE06": -0.04}}, {"relaxed_in": "r2SCAN", "place": "the first atomic layer of Ag", "sort": "in place of Ag", "height_over_the_boundary_A": 1.2, "neighbours": "1 Si at 2.60 Å and 9 Ag at 2.86 to 2.95 Å", "replaces_atom": 100, "counts_as_the_interface": true, "energy_eV": {"r2SCAN": -1.16, "HSE06": -1.39}, "electron_barrier_shift_eV": {"r2SCAN": 0.05, "HSE06": 0.03}}, {"relaxed_in": "r2SCAN", "place": "the second atomic layer of Ag", "sort": "in place of Ag", "height_over_the_boundary_A": 3.5, "neighbours": "12 Ag at 2.90 to 2.98 Å", "replaces_atom": 95, "counts_as_the_interface": true, "energy_eV": {"r2SCAN": -1.1}, "electron_barrier_shift_eV": {"r2SCAN": 0.04}}, {"relaxed_in": "r2SCAN", "place": "the interior of Ag", "sort": "in place of Ag", "height_over_the_boundary_A": 8.3, "neighbours": "12 Ag at 2.92 to 2.95 Å", "replaces_atom": 106, "counts_as_the_interface": false, "energy_eV": {"r2SCAN": -1.03}}], "change_in_an_electrons_potential_energy": {"about": "In r²SCAN, with the dopant on that lowest site: the median over the other atoms in slices of 4 Å, against the deep atoms of Si.", "height_over_the_boundary_A": [-30, -27, -22, -17, -14, -10, -6, -2, 2, 6, 9, 14], "eV": [0.0, 0.0, 0.0, 0.0, 0.0, -0.01, -0.01, 0.1, 0.07, 0.05, 0.05, 0.05]}, "structures": {"about": "Cartesian positions in Å, both relaxed in r²SCAN. The doped one has the lowest site at the interface, and began from PET-MAD's relaxed structure. Atoms count from 1.", "cell": [[7.6993, 0.0, 0.0], [-3.8496, 6.6678, 0.0], [0.0, 0.0, 60.0316]], "boundary_z": 38.22, "held_atoms": [1, 2, 8, 9, 15, 16, 22, 23, 29, 30, 31, 32, 109, 113, 117, 121, 125, 129, 133], "clean": ["Si -1.915 3.324 7.995", "Si 0.009 4.435 8.755", "Si 0.009 4.437 11.108", "Si 1.933 5.549 11.894", "Si 1.932 5.551 14.250", "Si -3.843 6.662 15.036", "Si -3.843 6.664 17.392", "Si -3.840 6.658 7.995", "Si 1.934 1.101 8.755", "Si 1.934 1.103 11.108", "Si 3.858 2.215 11.894", "Si 3.857 2.217 14.250", "Si -1.918 3.329 15.035", "Si -1.919 3.330 17.392", "Si 1.934 3.324 7.995", "Si 3.859 4.435 8.755", "Si 3.859 4.437 11.108", "Si -1.916 5.549 11.894", "Si -1.917 5.551 14.250", "Si 0.007 6.663 15.035", "Si 0.006 6.664 17.392", "Si 0.010 6.658 7.995", "Si 5.784 1.101 8.755", "Si 5.783 1.103 11.108", "Si 0.008 2.215 11.894", "Si 0.008 2.217 14.250", "Si 1.932 3.329 15.035", "Si 1.931 3.330 17.392", "H -1.915 3.324 6.500", "H -3.840 6.658 6.500", "H 1.934 3.324 6.500", "H 0.009 6.658 6.500", "Si 1.931 1.108 18.177", "Si 1.930 1.110 20.534", "Si 3.854 2.222 21.320", "Si 3.853 2.224 23.677", "Si -1.922 3.336 24.462", "Si -1.923 3.337 26.819", "Si 0.001 4.449 27.607", "Si -0.001 4.452 29.965", "Si 1.927 5.562 30.749", "Si 0.006 4.442 18.176", "Si 0.005 4.444 20.533", "Si 1.929 5.556 21.319", "Si 1.927 5.558 23.675", "Si -3.847 6.670 24.459", "Si -3.848 6.671 26.814", "Si 1.924 1.116 27.602", "Si 1.921 1.120 29.959", "Si 3.849 2.230 30.734", "Si 5.780 1.108 18.177", "Si 5.779 1.110 20.534", "Si 0.004 2.222 21.319", "Si 0.003 2.225 23.675", "Si 1.927 3.336 24.462", "Si 1.926 3.339 26.819", "Si 3.852 4.451 27.602", "Si 3.852 4.455 29.959", "Si -1.925 5.568 30.750", "Si 3.855 4.442 18.177", "Si 3.854 4.444 20.534", "Si -1.920 5.556 21.319", "Si -1.922 5.557 23.675", "Si 0.002 6.669 24.462", "Si 0.000 6.671 26.819", "Si 5.776 1.114 27.602", "Si 5.774 1.115 29.958", "Si -0.005 2.229 30.749", "Si 1.925 5.559 33.109", "Si -0.005 0.009 33.897", "Si -0.013 0.021 36.270", "Si 1.930 1.106 37.077", "Si 3.845 2.232 33.087", "Si -1.943 3.350 33.884", "Si -1.956 3.375 36.251", "Si -0.011 4.467 37.017", "Si -1.926 5.574 33.111", "Si 3.857 0.017 33.883", "Si 3.863 0.029 36.250", "Si 5.776 1.165 37.079", "Si -0.014 2.231 33.110", "Si 1.921 3.329 33.880", "Si 1.904 3.327 36.244", "Si 3.799 4.464 37.074", "Ag 4.427 0.705 39.308", "Ag 5.481 2.011 41.710", "Ag -1.100 3.252 44.091", "Ag -0.614 1.641 39.350", "Ag 0.543 2.901 41.732", "Ag 1.641 4.208 44.094", "Ag 4.916 3.604 39.313", "Ag -1.683 4.846 41.733", "Ag -0.564 6.104 44.093", "Ag 2.762 5.418 39.343", "Ag -0.016 0.070 41.738", "Ag 1.103 1.340 44.098", "Ag 2.156 2.571 39.295", "Ag 3.257 3.866 41.704", "Ag 4.379 5.150 44.101", "Ag -0.016 4.507 39.480", "Ag 1.101 5.802 41.734", "Ag 6.042 0.404 44.100", "Ag -2.186 6.464 39.361", "Ag 2.770 1.017 41.707", "Ag 3.848 2.300 44.085", "Ag 0.003 4.527 46.457", "Ag 1.103 5.784 48.823", "Ag 6.060 0.388 51.181", "Ag -0.531 1.673 53.532", "Ag 2.749 5.483 46.462", "Ag 0.002 0.071 48.822", "Ag 1.104 1.348 51.182", "Ag 2.219 2.625 53.532", "Ag 4.395 0.718 46.462", "Ag 5.506 1.974 48.826", "Ag -1.091 3.251 51.180", "Ag 0.019 4.530 53.532", "Ag 2.203 2.622 46.462", "Ag 3.310 3.883 48.824", "Ag 4.417 5.159 51.182", "Ag -2.181 6.435 53.532", "Ag -2.196 6.423 46.461", "Ag 2.751 1.024 48.826", "Ag 3.861 2.298 51.180", "Ag 4.969 3.578 53.532", "Ag -0.540 1.668 46.462", "Ag 0.559 2.931 48.825", "Ag 1.664 4.202 51.183", "Ag 2.769 5.483 53.532", "Ag 4.953 3.564 46.459", "Ag -1.644 4.833 48.823", "Ag -0.538 6.114 51.182", "Ag 4.419 0.720 53.532"], "doped": ["Si -1.915 3.324 7.836", "Si 0.009 4.435 8.596", "Si 0.007 4.441 10.952", "Si 1.932 5.553 11.739", "Si 1.930 5.558 14.097", "Si -3.845 6.671 14.884", "Si -3.847 6.676 17.242", "Si -3.840 6.658 7.836", "Si 1.934 1.101 8.596", "Si 1.932 1.107 10.952", "Si 3.856 2.220 11.739", "Si 3.855 2.225 14.097", "Si -1.921 3.337 14.884", "Si -1.922 3.342 17.242", "Si 1.934 3.324 7.836", "Si 3.859 4.435 8.596", "Si 3.857 4.441 10.952", "Si -1.918 5.553 11.739", "Si -1.920 5.559 14.097", "Si 0.004 6.671 14.884", "Si 0.002 6.676 17.242", "Si 0.010 6.658 7.836", "Si 5.784 1.101 8.596", "Si 5.782 1.107 10.952", "Si 0.007 2.220 11.739", "Si 0.005 2.225 14.097", "Si 1.929 3.337 14.884", "Si 1.927 3.342 17.243", "H -1.915 3.324 6.341", "H -3.840 6.658 6.341", "H 1.934 3.324 6.341", "H 0.009 6.658 6.341", "Si 1.927 1.120 18.030", "Si 1.925 1.126 20.388", "Si 3.850 2.238 21.174", "Si 3.848 2.243 23.533", "Si -1.928 3.355 24.322", "Si -1.929 3.360 26.682", "Si -0.002 4.472 27.465", "Si -0.003 4.478 29.824", "Si 1.919 5.589 30.625", "Si 0.002 4.455 18.029", "Si 0.000 4.460 20.387", "Si 1.924 5.573 21.174", "Si 1.922 5.579 23.532", "Si -3.853 6.690 24.320", "Si -3.856 6.696 26.678", "Si 1.917 1.144 27.463", "Si 1.913 1.154 29.821", "Si 3.841 2.259 30.611", "Si 5.776 1.121 18.028", "Si 5.774 1.126 20.386", "Si -0.001 2.238 21.173", "Si -0.004 2.243 23.531", "Si 1.921 3.356 24.314", "Si 1.919 3.362 26.670", "Si 3.841 4.472 27.460", "Si 3.837 4.478 29.817", "Si -1.935 5.594 30.581", "Si 3.852 4.455 18.030", "Si 3.850 4.460 20.388", "Si -1.925 5.572 21.176", "Si -1.927 5.577 23.535", "Si -0.003 6.690 24.323", "Si -0.005 6.696 26.683", "Si 5.770 1.138 27.472", "Si 5.768 1.143 29.833", "Si -0.011 2.260 30.626", "Si 1.920 5.589 32.991", "Si 0.004 0.035 33.763", "Si 0.082 0.031 36.122", "Si 1.932 1.136 37.001", "Si 3.834 2.263 32.971", "Si -1.947 3.394 33.750", "Si -1.970 3.581 36.098", "Si 0.002 4.501 36.951", "Si -1.937 5.605 32.929", "Si 3.834 0.035 33.747", "Si 3.736 0.008 36.094", "In 5.765 1.212 37.049", "Si -0.015 2.265 32.993", "Si 1.917 3.363 33.778", "Si 1.914 3.367 36.148", "Si 3.805 4.535 36.990", "Ag 4.381 0.665 39.419", "Ag 5.458 1.994 41.717", "Ag -1.115 3.237 44.078", "Ag -0.579 1.623 39.464", "Ag 0.551 2.908 41.745", "Ag 1.641 4.192 44.099", "Ag 4.924 3.540 39.211", "Ag -1.688 4.822 41.683", "Ag -0.577 6.087 44.081", "Ag 2.777 5.411 39.289", "Ag -0.019 0.029 41.746", "Ag 1.077 1.324 44.104", "Ag 2.162 2.528 39.273", "Ag 3.263 3.843 41.659", "Ag 4.373 5.125 44.087", "Ag 0.000 4.482 39.424", "Ag 1.096 5.761 41.737", "Ag 6.028 0.390 44.091", "Ag -2.202 6.419 39.285", "Ag 2.717 0.990 41.723", "Ag 3.829 2.283 44.073", "Ag -0.010 4.514 46.447", "Ag 1.096 5.778 48.819", "Ag 6.057 0.387 51.180", "Ag -0.531 1.673 53.532", "Ag 2.744 5.478 46.457", "Ag -0.003 0.067 48.821", "Ag 1.103 1.346 51.183", "Ag 2.219 2.625 53.532", "Ag 4.384 0.707 46.458", "Ag 5.497 1.967 48.823", "Ag -1.095 3.248 51.177", "Ag 0.019 4.530 53.532", "Ag 2.195 2.610 46.455", "Ag 3.300 3.877 48.821", "Ag 4.414 5.158 51.179", "Ag -2.181 6.435 53.532", "Ag -2.205 6.412 46.451", "Ag 2.741 1.018 48.823", "Ag 3.858 2.296 51.178", "Ag 4.969 3.578 53.532", "Ag -0.556 1.659 46.462", "Ag 0.552 2.926 48.822", "Ag 1.660 4.201 51.183", "Ag 2.769 5.483 53.532", "Ag 4.938 3.554 46.451", "Ag -1.653 4.828 48.818", "Ag -0.542 6.111 51.180", "Ag 4.419 0.720 53.532"]}, "notes_on_the_results": {"warnings": ["At the interface r²SCAN puts In 1.16 eV lower in place of Ag, so the main values aren't those of its lowest site.", "In r²SCAN the segregation energy from Si changes by −0.21 eV at the lower density, so the main value isn't a lone dopant's."]}, "run_times": ["r²SCAN relaxation in our DFT code, 32 runs (133 atoms): 163 to 580 s each on 16 vCPUs (AMD EPYC, Intel Xeon).", "search of the dopant's sites with the learned potential PET-MAD (133 atoms): 535 s on 16 vCPUs (Intel Xeon).", "r²SCAN single point in our DFT code, 28 runs (1 to 133 atoms): 3 to 634 s each on 16 vCPUs (AMD EPYC).", "run in our DFT code that needed a larger machine, 6 runs (133 atoms): 347 to 485 s each on 32 vCPUs (AMD EPYC).", "HSE06 single point in our DFT code, 6 runs (133 atoms): 262 to 512 s each on 60 vCPUs (AMD EPYC, Intel Xeon).", "HSE06 single point in our DFT code, 6 runs (133 atoms): 244 to 331 s each on 32 vCPUs (AMD EPYC).", "HSE06 single point in our DFT code (2 atoms): 7 s on 16 vCPUs (AMD EPYC).", "HSE06 single point in our DFT code (1 atoms): 29 s on 16 vCPUs (AMD EPYC).", "r²SCAN relaxation in our DFT code, 3 runs (399 atoms): 496 to 1,041 s each on 32 vCPUs (AMD EPYC).", "r²SCAN single point in our DFT code, 3 runs (399 atoms): 264 to 881 s each on 32 vCPUs (AMD EPYC).", "r²SCAN band edges of a bulk crystal in our DFT code, 2 runs (2 atoms): 5 s each on 16 vCPUs (AMD EPYC).", "HSE06 band edges of a bulk crystal in our DFT code (2 atoms): 7 s on 16 vCPUs (AMD EPYC)."]}